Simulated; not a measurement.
{"formula": "C12H8MnN4S2", "space_group": "C2/c", "property": "orbital make-up of the electronic states", "method": {"name": "r²SCAN+rVV10, with Löwdin's projections of the states", "program": "our DFT code", "known_error": "In our tests on 61 crystals, our DFT code and VASP agreed within 0.05 eV on a centre and 1 point on a share nine times in ten, but another choice of orbitals often changes a share by 10 to 60% of itself, and typically moves a centre by 0.1 eV, or by 0.3 for an early metal's d and 0.7 for a metal's p."}, "notes": ["Our DFT code projects the states on free atoms' orbitals, made orthogonal by Löwdin's method, and our own script averages over energy, so counts and shares are approximate.", "A shell's centre is the mean energy of the middle 80% of its filled states, over all its element's atoms, and its marks are the means around their 10% and 90% points. Its count includes its share of the bonds, so a formally empty shell has one too.", "Energies are from the valence-band top, and states are counted down to −12 eV. A shell may have gaps between its marks, so its centre is a mean and needn't be a level. Weight in a distant band can pull a mark far out, and the centre too.", "The shares of the highest filled and the lowest empty state are means over any states that are degenerate with them. Those within 0.3 eV can differ, since a flatter band nearby can outweigh that state.", "The rest of the states lies in shells that aren't named, such as most elements' outer s, or in no orbital, as between the atoms. Most metals' empty p shells aren't projected on, so their neighbours' counts and shares take in part of that weight.", "The remaining notes are on the crystal's structure and ground state.", "Without a U, the gap in r²SCAN+rVV10 of a compound with moments on an open d shell can be several times too narrow.", "r²SCAN+rVV10 can choose the wrong magnetic order, or give one to a crystal that really has none."], "caution": "Some of these results are doubtful; see the notes after them.", "structure": {"cell": {"a": 7.519, "b": 15.917, "c": 10.505, "beta": 91.04}, "sites": [["Mn", "4e", 0, 0.0904, 0.25], ["C", "8f", 0.0844, 0.2316, 0.889], ["C", "8f", 0.0877, 0.2792, 0.2198], ["C", "8f", 0.1592, 0.1531, 0.8697], ["C", "8f", 0.1749, 0.3527, 0.1849], ["C", "8f", 0.1801, 0.3019, 0.8536], ["C", "8f", 0.2001, 0.0302, 0.551], ["N", "8f", 0.1492, 0.0143, 0.1321], ["N", "8f", 0.1602, 0.2031, 0.1995], ["H", "8f", 0.0454, 0.2384, 0.569], ["H", "8f", 0.0895, 0.0966, 0.8963], ["H", "8f", 0.1155, 0.4138, 0.1993], ["H", "8f", 0.1289, 0.3648, 0.868], ["S", "8f", 0.2345, 0.4072, 0.5607]], "relaxed_in": "r²SCAN+rVV10", "starting_structure": "a measured one from the Crystallography Open Database"}, "values": {"filled_shells": {"Mn 3d": {"electrons_per_atom": 5.2, "centre_eV": -2.17, "lower_mark_eV": -4.9, "upper_mark_eV": -0.2}, "C 2p": {"electrons_per_atom": 2.5, "centre_eV": -5.72, "lower_mark_eV": -9.5, "upper_mark_eV": -2.6}, "N 2p": {"electrons_per_atom": 3.6, "centre_eV": -4.93, "lower_mark_eV": -8.3, "upper_mark_eV": -1.7}, "H 1s": {"electrons_per_atom": 0.7, "centre_eV": -6.82, "lower_mark_eV": -10.2, "upper_mark_eV": -4.2}, "S 3p": {"electrons_per_atom": 4.3, "centre_eV": -2.97, "lower_mark_eV": -6.8, "upper_mark_eV": -1.1}}, "shares_within_0.3_eV_of_the_valence_band_top_percent": {"Mn 3d": 58, "N 2p": 22, "C 2p": 4, "S 3p": 3, "H 1s": 1, "the rest": 12}, "shares_within_0.3_eV_of_the_conduction_band_bottom_percent": {"C 2p": 65, "N 2p": 26, "Mn 3d": 4, "the rest": 4}, "shares_of_the_highest_filled_state_percent": {"Mn 3d": 58, "N 2p": 22, "C 2p": 4, "S 3p": 3, "H 1s": 1, "the rest": 12}, "shares_of_the_lowest_empty_state_percent": {"C 2p": 62, "N 2p": 28, "Mn 3d": 6, "S 3p": 1, "the rest": 4}}, "ground_state": {"method": "r²SCAN+rVV10", "program": "our DFT code", "energy_above_hull_meV_per_atom": 216, "magnetic_order": "antiferromagnetic"}, "notes_on_the_results": {"notes": ["What a shell has below the lowest energy that is counted, as in the 2s bands of N, O and F, is left out, so its count can be short. That limit may run through a band here, so the marks and centres of H 1s may depend on it."]}, "run_times": {"this_property": ["Our DFT code, r²SCAN+rVV10 single point with density of states (54 atoms, 48 k-points, 384-point k-mesh for the density of states, spin-polarised): 8.2 min on 16 vCPUs (AMD EPYC)."]}}